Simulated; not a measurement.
{"formula": "Ba2AmS6", "space_group": "P4_2/nmc", "property": "magnetic ground state among collinear orders", "method": {"name": "r²SCAN+rVV10", "program": "dft", "known_error": "On compounds of Ce, Yb and the actinides in our tests, it told rightly whether a magnet has a net moment or is an antiferromagnet in 29 of 41, and gave moments to 30 of 43 that have no magnetic order."}, "notes": ["The moments are spins alone, and a site's is that within a sphere whose radius is about 0.4 of its atom's shortest bond.", "A label such as S1 counts that element's sites, in the structure's order.", "The values with spin–orbit coupling rest on a further run, with no atom moved and the spins started along c. All the others leave it out.", "Nearly all the compounds of Am from which the hull is built are copies of like elements' compounds, so a missing competing phase is likelier than usual.", "A partly filled 5f shell has several states in r²SCAN, and a calculation can end in one that is up to 0.1 eV per atom above the lowest, with another gap and another ranking of the magnetic orders. In our tests against measurement, r²SCAN bound trivalent americium too weakly, by about 0.8 eV for each Am atom, and tetravalent by 0.4. So it can make americium divalent where it really isn't.", "The moments on americium are the spins alone, without the orbital moment. In trivalent americium, the usual kind, the orbital moment cancels the spin, so americium may really have no moment.", "r²SCAN puts the filled 5f levels of americium too high and the empty ones too low, so the real gap may be much wider than r²SCAN's.", "The ground state's two gaps alone don't show whether spin–orbit coupling has inverted the bands."], "caution": "Some of these results are doubtful; see the notes after them.", "values": {"magnetic_order": "ferromagnetic", "kind_of_order_is_decided_in_this_method": true, "net_moment_μB_per_formula_unit": 5.0, "magnetisation_T": 0.25, "site_moments_μB": {"Am": 5.51, "S1": -0.18, "S2": -0.06}, "with_spin_orbit": {"sizes_of_spin_moments_μB": {"Am": 5.26, "S": {"from": 0.05, "to": 0.16}}, "net_spin_moment_μB_per_formula_unit": 4.85}, "without_it_on_the_same_k_points": {"sizes_of_spin_moments_μB": {"Am": 5.51, "S": {"from": 0.06, "to": 0.18}}, "net_spin_moment_μB_per_formula_unit": 5.0}, "list_of_orders": [{"order": "parallel spins", "energy_meV_per_magnetic_atom": 0}, {"order": "spins opposed in none of the Am–Am pairs at 5.42 Å and half at 8.78 Å", "energy_meV_per_magnetic_atom": 1.4}, {"order": "spins opposed in none of the Am–Am pairs at 5.42 Å and all at 8.78 Å", "energy_meV_per_magnetic_atom": 2.5}, {"order": "spins opposed in 1/4 of the Am–Am pairs at 5.42 Å and 1/4 at 8.78 Å", "energy_meV_per_magnetic_atom": 20}, {"order": "spins opposed in all of the Am–Am pairs at 5.42 Å and half at 8.78 Å", "energy_meV_per_magnetic_atom": 84}]}, "structure": {"origin_choice": 2, "cell": {"a": 5.423, "c": 15.794}, "sites": [["Ba", "4c", 0.75, 0.25, 0.1183], ["Am", "2a", 0.75, 0.25, 0.75], ["S", "4d", 0.25, 0.25, 0.2311], ["S", "8g", 0.25, 0.5594, 0.4184]], "relaxed_in": "r²SCAN+rVV10", "starting_structure": "a guess, made by putting other elements into another crystal's structure, with its cell estimated from like compounds, by learned potentials and a fit to DFT's volumes"}, "ground_state": {"method": "r²SCAN+rVV10", "program": "dft", "energy_above_hull_meV_per_atom": 23}, "notes_on_the_results": {"notes": ["By their coarse meshes of k-points, the list's energies can be several meV off.", "The pairs that S bridges at over 140° are Am–S–Am at 5.42 Å (167°).", "This is the lowest state found from six collinear starts. The list's distances and energies, per Am, are from rougher runs with fewer k-points, on the structure relaxed from parallel spins. With the full k-points, and relaxed only where that promised a gain, the best other state of short period (spins opposed in none of the pairs at 5.42 Å and all at 8.78 Å) lies 2.6 meV per Am higher. An order that turns over less often, as with two layers up and two down, or unevenly, as with one spin in four, lies closer to parallel spins, at +1.3 meV per Am with the full k-points, but isn't counted as the best other state. The list leaves out further states, from +42 up."]}}